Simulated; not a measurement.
{"formula": "NiAl2", "space_group": "I4/mcm", "property": "Bader charges", "method": {"name": "r²SCAN, with Bader's analysis of the density", "program": "our DFT code", "known_error": "In our tests on over 100 crystals, our DFT code's and VASP's mean charges of an element differed by 0.01 e in the median, and by about 0.3 e at most, in perchlorates, where our DFT code's match a calculation with all the electrons."}, "notes": ["A Bader charge is not an oxidation state: in a salt it's usually smaller, and in an alloy it also counts how the atoms share the space.", "Our own script averages the atoms' charges, and gives any maximum of the density on a bond between two like atoms of a non-metal or metalloid to those atoms.", "Electrons between the atoms, as in an electride, count as an atom's unless the density has a maximum there."], "caution": "The crystal's structure or ground state is in some doubt; see the notes after the results.", "values": {"mean_charges_e": {"Ni": -2.81, "Al": 1.4}, "mean_basin_volumes_Å3": {"Ni": 22.2, "Al": 9.3}}, "structure": {"cell": {"a": 5.802, "c": 4.843}, "sites": [["Ni", "4a", 0, 0, 0.25], ["Al", "8h", 0.1711, 0.6711, 0]], "relaxed_in": "r²SCAN", "starting_structure": "a calculated one from the Alexandria database"}, "ground_state": {"method": "r²SCAN", "program": "our DFT code", "energy_above_hull_meV_per_atom": 70, "magnetic_order": "none"}, "notes_on_the_results": {"notes": ["The remaining notes are on the crystal's structure and ground state.", "The crystal's relaxation began in space group C2/c with 6 atoms in the primitive cell, and ended within 0.03 Å of the higher symmetry of space group I4/mcm.", "Another structure of this formula, one from Alexandria in space group I4/mmm, lies 10 meV per atom below the crystal."]}, "run_times": {"this_property": ["Our DFT code, r²SCAN single point with Bader charges (6 atoms, 1,008 k-points): 27 s on 4 vCPUs (Intel Xeon)."]}}